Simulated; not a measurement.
{"formula": "SrV3O9", "space_group": "C222_1", "property": "Bader charges", "method": {"name": "r²SCAN, with Bader's analysis of the density", "program": "our DFT code", "known_error": "In our tests on over 100 crystals, our DFT code's and VASP's mean charges of an element differed by 0.01 e in the median, and by about 0.3 e at most, in perchlorates, where our DFT code's match a calculation with all the electrons."}, "notes": ["Sites are numbered by element in the order of the structure's list, and are given only where an element's atoms differ by 0.05 e or more.", "A Bader charge is not an oxidation state: in a salt it's usually smaller, and in an alloy it also counts how the atoms share the space.", "Our own script averages the atoms' charges, and gives any maximum of the density on a bond between two like atoms of a non-metal or metalloid to those atoms.", "The remaining notes are on the crystal's structure and ground state.", "Where the moments lie on non-metals, the gap in r²SCAN can be far narrower than a hybrid functional's.", "r²SCAN can choose the wrong magnetic order, or give one to a crystal that really has none."], "caution": "The crystal's structure or ground state is in some doubt; see the notes after the results.", "structure": {"cell": {"a": 9.508, "b": 11.729, "c": 7.911}, "sites": [["Sr", "4a", 0.1048, 0, 0], ["V", "4a", 0.7609, 0, 0], ["V", "8c", 0.0112, 0.3369, 0.4631], ["O", "4b", 0, 0.3779, 0.25], ["O", "8c", 0.0183, 0.1993, 0.4808], ["O", "8c", 0.1467, 0.384, 0.9466], ["O", "8c", 0.138, 0.0216, 0.6659], ["O", "8c", 0.158, 0.3995, 0.5458]], "relaxed_in": "r²SCAN", "starting_structure": "a calculated one from the Alexandria database"}, "values": {"mean_charges_e": {"Sr": 1.72, "V": 2.27, "O": -0.95}, "charges_of_unlike_sites_e": {"O1": -1.06, "O2": -0.89, "O3": -1.05, "O4": -0.98, "O5": -0.82}, "mean_basin_volumes_Å3": {"Sr": 17.9, "V": 7.7, "O": 18.4}}, "ground_state": {"method": "r²SCAN", "program": "our DFT code", "energy_above_hull_meV_per_atom": 126, "magnetic_order": "ferromagnetic", "kind_of_order_is_decided_in_this_method": false}, "notes_on_the_results": {"notes": ["The basins leave out 6% of the cell, where the density is under 0.001 electrons per bohr³.", "The remaining notes are on the crystal's structure and ground state.", "The crystal's relaxation moved far from the starting structure.", "The magnetic order is undecided, since the lowest states are too close to rank with confidence.", "The gap depends on the order: in r²SCAN and on the same k-points, another state, with opposed spins and no net moment, has a gap that is 0.11 eV wider."]}, "run_times": {"this_property": ["Our DFT code, r²SCAN single point with Bader charges (26 atoms, 96 k-points, spin-polarised): 56 s on 16 vCPUs (AMD EPYC)."]}}